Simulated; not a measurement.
{"formula": "ZrSb", "space_group": "Cmcm", "property": "a calculation that gave no result", "of": {"calculation": "magnetocrystalline anisotropy", "settings": {"functional": "r2SCAN", "self-consistent": false}}, "method": {"name": "magnetocrystalline anisotropy, for the crystal as relaxed in r²SCAN", "program": "dft"}, "caution": "The crystal's structure or ground state is in some doubt; see the notes after the results.", "structure": {"cell": {"a": 3.857, "b": 10.485, "c": 14.113}, "sites": [["Zr", "4c", 0, 0.1233, 0.25], ["Zr", "8f", 0, 0.4285, 0.1077], ["Sb", "4c", 0, 0.8337, 0.25], ["Sb", "8f", 0, 0.1414, 0.0487]], "relaxed_in": "r²SCAN", "starting_structure": "a calculated one from the Materials Project"}, "ground_state": {"method": "r²SCAN", "program": "dft", "energy_above_hull_meV_per_atom": 0, "magnetic_order": "ferromagnetic", "kind_of_order_is_decided_in_this_method": false}, "notes_on_the_results": {"notes": ["The anisotropy is not settled, since the spins' response to spin–orbit coupling could not be solved.", "The remaining notes are on the crystal's structure and ground state.", "The magnetic order is undecided, since the lowest states are too close to rank with confidence. DFT often gives a metal weak moments that the real one lacks, so this one's may not be real."]}, "run_times": {"this_calculation": ["r²SCAN single point with force-theorem magnetic anisotropy, stopped by an error (12 atoms, 180 k-points, spin-polarised): 66 s on 16 vCPUs (AMD EPYC)."]}}